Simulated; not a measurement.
{"formula": "SrFeAl9", "space_group": "P6_3/mmc", "property": "optical response and colour of a metal", "method": {"name": "r²SCAN", "program": "dft", "known_error": "In our tests on 21 metals, its reflectance near 633 nm missed the measured one by 4 percentage points in the median, but by 19 to 28 in copper, TiN and AuAl₂, and in an earlier test by 38 in VN."}, "notes": ["The spectrum is that of independent particles, without local fields or spin–orbit coupling. The free electrons' damping isn't calculated, but taken as 0.1 eV. The transitions between bands are smeared by 0.1 eV, and their lifetimes, which would smooth peaks and dips, are left out.", "A reflectance is a flat surface's at normal incidence, and the colour is that of its mirror reflection in daylight. They and ε are means over polarisations. The film is free-standing and has that mean ε, and the sunlight is AM1.5G. The sphere is far smaller than the wavelength, and a value for a range is a mean over photon energy.", "The lowest plasmon is taken as the first energy at which ε₁ rises through zero with an ε₂ under 2, or under 5 if that zero is sharp. The strongest peak of energy loss can lie far higher. Over 8 eV ε₁ often grazes zero, so the plasmon can be many eV wide, and another zero could have counted. Its energy hasn't been tested against measurement.", "The remaining notes are on the crystal's structure and ground state.", "r²SCAN puts the magnetic metals Cr, Fe and Co too low in energy beside many of their compounds, so one that has been made can seem unstable, most of all where that element is among its competing phases."], "values": {"unscreened_plasma_energy_of_free_electrons_eV": 3.94, "least_unscreened_plasma_energy_over_polarisations_eV": 3.84, "polarisation_of_plasmon_and_onset": "none, as they are those of the mean ε", "lowest_plasmon_eV": 14.83, "interband_onset_eV": null, "reflectance_percent": {"450 nm": 65, "550 nm": 61, "633 nm": 62, "650 nm": 63}, "permittivity_at_633_nm": {"ε1": -4.2, "ε2": 30}, "interband_ε2": {"0.5 eV": 65, "0.75 eV": 39, "1 eV": 34, "1.25 eV": 46, "1.5 eV": 41, "2 eV": 29, "3 eV": 22, "5 eV": 5.9}, "plasmonic_quality_−ε1/ε2_at_633_nm": 0.14, "colour_CIELAB": {"L*": 83, "a*": 2, "b*": -3, "C*": 3}, "sunlight_absorbed_by_an_opaque_piece_percent": 36, "daylight_through_a_10_nm_film_percent": 14, "width_of_hyperbolic_range_eV": 0.0, "absorption_of_a_small_sphere_in_water_um2_per_um3": {"400 to 700 nm": 9.1, "700 to 1350 nm": 3.4}, "mean_interband_ε2_from_800_to_2500_nm": 42}, "structure": {"cell": {"a": 7.471, "c": 8.149}, "sites": [["Sr", "2b", 0, 0, 0.25], ["Fe", "2c", "1/3", "2/3", 0.25], ["Al", "6h", 0.5213, 0.0426, 0.25], ["Al", "12k", 0.2112, 0.4224, 0.02]], "relaxed_in": "r²SCAN", "starting_structure": "a guess, made by putting other elements into another crystal's structure, and relaxing or resizing it with learned potentials"}, "ground_state": {"method": "r²SCAN", "program": "dft", "energy_above_hull_meV_per_atom": 10, "magnetic_order": "none"}, "notes_on_the_results": {"notes": ["The free electrons' plasma energy is 3.94 eV (3.8 across c and 4.1 along c). The mean ε₁ first rises through zero at 0.86 eV, but with an ε₂ of 37 that is too damped to count as a plasmon. The lowest zero that is sharp, or has little loss, is the plasmon at 14.83 eV.", "Up to 8 eV, the mean ε₂ of the transitions between bands has a local peak of 46 at 1.3 eV. It is already over 1 at 0.3 eV, the lowest energy that is looked at, so no onset is given. A clear window, in which it stays under 1 just above the plasmon, is looked for only where the plasmon lies under 5 eV.", "At 633 nm, by axis, ε is −9.2 + 32i across c and 5.9 + 26i along c. Depending on the polarisation, it reflects 66% across c and 55% along c, a contrast of 12 points by the unrounded values.", "The absorption of a small sphere of it in water has no strong, clear peak between 0.5 and 5 eV, but rises to 59 μm² per μm³ by 5 eV. The sphere's plasmon needs ε₁ near −3.5 and a small ε₂.", "From 1.46 eV to 2.63 eV, ε₁ is negative for one polarisation and positive for another. But to count as hyperbolic it has to be larger in size than ε₂ in both, and no such range is 0.05 eV wide. Within that stretch it comes nearest at 2.16 eV, where ε is −7.9 + 28i across c and 8.6 + 26i along c."]}, "run_times": {"this_property": ["r²SCAN single point with independent-particle optics (22 atoms, 6×6×6 k-mesh, 190 bands, k·p interpolation between the k-points): 2.5 min on 4 vCPUs (AMD EPYC)."]}}